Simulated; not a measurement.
{"formula": "LaYO3", "space_group": "Pnma", "property": "point defect", "of": {"defect": "Zr on La's site"}, "method": {"name": "HSE06 supercell at one k-point, with the atoms relaxed from where r²SCAN left them after a search in PBEsol, and corrected for its size, with r²SCAN's changes of energy in a larger supercell of 200 atoms", "program": "VASP 6.6.1, with our DFT code for the band gap and the permittivities, and pydefect 0.10.1 for the correction", "known_error": "Twenty donors' levels were 0.13 eV from measured ones on average, but the eight deeper than 0.1 eV were 0.3 off and the worst 1.2; those tests had no larger supercell and no relaxation in the hybrid."}, "notes": ["Charges from +1 to −3 were calculated, in a supercell of 80 atoms whose images lie 11.8 Å apart. There, at one mean-value k-point, away from Γ, VASP relaxed 29 defect structures with PBEsol, and then, with r²SCAN, the best at each charge that the defect held. A relaxation stops, often at its first step in the second functional, once it is predicted to gain under 4 meV more in the first or 8 meV in the second, and that gain is counted. One that runs out of steps may have up to 50 meV left. The size correction (after Kumagai and Oba) uses a static permittivity of 29 to 58 by axis.", "Where Zr has a partly filled d or f shell, its levels are less sure, since its starting structures and spins come from semilocal functionals, and a hybrid too can misplace such a shell. Much of the conduction-band bottom lies on La, whose 4f levels r²SCAN misplaces, so the defect's levels are less sure than usual.", "Only the nearest neighbours are listed, so longer bonds may be left out.", "The remaining notes are on the crystal's structure and ground state.", "The gap in r²SCAN is typically 20 to 30% too narrow, by our tests."], "caution": "Some of these results are doubtful; see the notes after them.", "values": {"host_band_gap_eV": 6.33, "stable_charges": [1, -1, -2, -3], "further_charges_may_be_stable": true, "transition_levels": [{"charges": "+1/-1", "above_valence_band_eV": 4.94, "below_conduction_band_eV": 1.39}, {"charges": "-1/-2", "above_valence_band_eV": 5.21, "below_conduction_band_eV": 1.12}, {"charges": "-2/-3", "above_valence_band_eV": 5.46, "below_conduction_band_eV": 0.88}]}, "structure": {"cell": {"a": 6.089, "b": 8.526, "c": 5.884}, "sites": [["La", "4c", 0.049, 0.25, 0.4843], ["Y", "4a", 0, 0, 0], ["O", "4c", 0.4405, 0.25, 0.6296], ["O", "8d", 0.1937, 0.569, 0.692]], "relaxed_in": "r²SCAN", "starting_structure": "a calculated one from the Materials Project"}, "ground_state": {"method": "r²SCAN", "program": "our DFT code", "energy_above_hull_meV_per_atom": 16, "magnetic_order": "none"}, "notes_on_the_results": {"notes": ["VASP then relaxed the perfect cell and five of the defect's structures in HSE06, on the same lattice. The perfect cell's atoms moved by up to 0.02 Å, which gained 0.00 eV, and the defect's structures were given the same moves beforehand. The valence-band top is the perfect cell's highest level, moved by r²SCAN's step from its k-point to the true top. The gap of 6.33 eV is HSE06's by our DFT code on r²SCAN's structure, plus the 0.02 eV by which relaxing widened it at the cell's k-point.", "With r²SCAN, VASP also relaxed the states that are stable or nearly so in a larger supercell, of 200 atoms whose images lie 15.8 Å apart, and corrected them likewise. That changed their energies by +0.15 eV at +1, +0.10 eV at 0, +0.05 eV at −1, −0.04 eV at −2 and −0.17 eV at −3. HSE06 wasn't run in that cell, and its energies at those charges are given the same changes. A still larger cell might move a level by up to as much again, either way.", "As the Fermi level rises through the gap, the defect's charge goes from +1 to −1, then −2, then −3. (+1/−1) lies 4.94 eV above the valence-band top and 1.39 eV below the conduction-band bottom. It takes more than one electron at once, but there the charge 0 lies 0.05 eV higher, so near that a negative U isn't shown. (−1/−2) lies 5.21 eV above the valence-band top and 1.12 eV below the conduction-band bottom. (−2/−3) lies 5.46 eV above the valence-band top and 0.88 eV below the conduction-band bottom.", "Counting from the valence-band top, the study from r²SCAN's energies, in HSE06's gap of 6.31 eV on r²SCAN's structure, has (+1/0) at 4.95 eV; (0/−1) at 4.96 eV; (−1/−2) at 5.11 eV; (−2/−3) at 5.43 eV.", "At a charge of +1, it has 6 O at 2.05 to 2.29 Å, where La had 6 O at 2.36 to 2.80 Å (of which 1 O is now 3.58 Å away), and lies 0.4 Å off the site. At a charge of −1, it has 3 O at 1.98 to 2.02 Å, where La had 6 O at 2.36 to 2.80 Å (of which 3 O are now 3.90 to 3.99 Å away), and lies 0.7 Å off the site, and 2 O atoms have moved 0.6 to 0.8 Å away from the defect's site. At a charge of −2, with one unpaired electron and 69% of the atoms' spin on one Zr, it has 3 O at 2.04 to 2.07 Å, where La had 6 O at 2.36 to 2.80 Å (of which 3 O are now 3.98 to 4.09 Å away), and lies 0.7 Å off the site, and 3 O atoms have moved 0.7 to 0.8 Å away from the defect's site. At a charge of −3, it has 3 O at 2.05 to 2.13 Å, where La had 6 O at 2.36 to 2.80 Å (of which 3 O are now 3.99 to 4.27 Å away), and lies 0.8 Å off the site, and 3 O atoms have moved 0.7 to 0.9 Å away from the defect's site.", "The defect's own relaxation in HSE06 gained 0.03 eV at +1, 0.03 eV at 0, 0.02 eV at −1, 0.03 eV at −2 and 0.03 eV at −3.", "The following capture's numbers are only for information, and aren't settled, since one of its two states isn't counted as stable. At a charge of −1 the defect can capture a hole from the valence-band top, which frees 4.89 eV. The atoms then move, by 14.1 amu^½ Å in mass-weighted distance, and give 1.32 eV to phonons, so the emission peaks at 3.57 eV. Of that relaxation, 0.39 eV is the correction for the cell's size, mostly for the ions' polarisation beyond it. The motion and its forces are only those within the cell. By the forces that set off that motion, the phonons' mean energy is 39 meV, and so the Huang–Rhys factor is 34. That makes the band 0.53 eV wide at half its height in the cold, and 0.67 eV at 300 K. The two states' parabolas cross 2.4 eV up, which is the classical barrier to capture without light. Any error in HSE06's gap passes into these energies. This capture is at the level (0/−1), 4.89 eV above the valence-band top and 1.44 eV below the conduction-band bottom. That isn't among the levels above, since the state at a charge of 0 misses being stable by 0.05 eV where it comes nearest. In that state, with one unpaired electron and 81% of the atoms' spin on one Zr, it has 6 O at 2.07 to 2.42 Å, where La had 6 O at 2.36 to 2.80 Å (of which 1 O is now 3.71 Å away), and lies 0.4 Å off the site.", "HSE06 often makes so wide a gap too narrow, by a few tenths of an eV or, in the widest, by over 2 eV, so levels may lie further from one edge or both than is given, and one just inside the true gap may be missed."]}, "run_times": {"this_property": ["Our DFT code, r²SCAN single point (20 atoms, 36 k-points): 6 s on 4 vCPUs (AMD EPYC 9R45).", "Our DFT code, HSE06 single point with band energies (20 atoms, 24 k-points, bands at 8 k-points): 1.9 min on 16 vCPUs (AMD EPYC).", "Our DFT code, r²SCAN single point with band energies (20 atoms, 64 k-points, bands at 4 k-points): 11 s on 4 vCPUs (AMD EPYC).", "Our DFT code, r²SCAN DFPT Γ-point phonons, permittivity and Born charges with their ground state (20 atoms, 36 k-points, further k-points of its own for the field's response): 5 s on one H100 GPU.", "pydefect, finite-size charge corrections, 38 runs: 2 to 3 s each on 4 vCPUs, summing to 94 s.", "Its runs, timed or not, include those on the perfect crystal, and the semilocal search for the defect's structures."]}}